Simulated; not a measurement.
{"formula": "HgCr2S4", "space_group": "Fd-3m", "property": "relaxed structure and ground state", "method": {"name": "revPBE+D3", "program": "dft", "in_general": "The crystal is relaxed with density functional theory in a plane-wave PAW code, using revPBE+D3, with spin. That is revPBE, a GGA functional, with the D3(BJ) correction for dispersion forces. DFT starts from a learned potential's guess (PET-MAD or PET-OMat) where that lies near the starting structure, and from the starting structure too where the guess goes far. A few collinear magnetic orders are tried wherever a moment survives, and the relaxation keeps the starting symmetry unless such an order lowers it. All this is at 0 K, for perfectly ordered crystals, without zero-point energy, spin–orbit coupling or a Hubbard U.", "caveats": ["The ground state's runs didn't search the filling of the open d or f shell, so a state of lower energy, perhaps with a gap, may have been missed."]}, "caution": "Some of these results are doubtful; see the notes after them.", "values": {"volume_Å3_per_atom": 18.91, "density_g_per_cm3": 5.43, "formation_energy_eV_per_atom": -0.757, "band_gap_eV": 0.0, "magnetic_order": "ferromagnetic", "net_spin_moment_μB_per_formula_unit": 6.0, "largest_atomic_spin_moment_μB": 2.69}, "structure": {"origin_choice": 2, "cell": {"a": 10.193}, "sites": [["Hg", "8a", 0.125, 0.125, 0.125], ["Cr", "16d", 0.5, 0.5, 0.5], ["S", "32e", 0.2658, 0.2658, 0.2658]], "relaxed_in": "revPBE+D3", "starting_structure": "a calculated one from the Materials Project", "before_relaxation": {"space_group": "Fd-3m", "origin_choice": 2, "cell": {"a": 10.3}, "sites": [["Hg", "8a", 0.125, 0.125, 0.125], ["Cr", "16d", 0.5, 0.5, 0.5], ["S", "32e", 0.2659, 0.2659, 0.2659]]}}, "notes_on_the_results": {"notes": ["Relaxed HgCr₂S₄: space group Fd-3m, 14 atoms in the primitive cell, 18.91 Å³ per atom, 5.43 g/cm³", "Neighbours: Hg has 4 S at 2.49 Å [HgS₄ tetrahedron]. Cr has 6 S at 2.40 Å [CrS₆ octahedron, angles 82 to 98°]. S has 3 Cr at 2.40 Å and 1 Hg at 2.49 Å. The shortest Cr–Cr distance is 3.60 Å.", "Formation energy: −0.757 eV per atom, from bcc Hg (space group Im-3m; revPBE+D3 puts this form 12 meV per atom lower than α-Hg), antiferromagnetic bcc Cr (space group Im-3m) and orthorhombic S₈ (space group Fddd).", "D3's coefficients for Cr aren't steady in this crystal. As its lengths go from 85% to 102%, their change moves D3's energy by 219 meV per atom, by the program s-dftd3. In our tests of HSE06+D3, crystals in which it moved by over 8 meV per atom typically came out 2% larger in volume than in r²SCAN+rVV10, and others 3% smaller. So this cell and its energy may be false.", "Magnetism: undecided, since the lowest states are too close to rank with confidence. One has opposed spins and no net moment, and the results here are for another, which is ferromagnetic, with a net moment of 6.00 μB per formula unit (μ₀M = 0.528 T). The moments within atomic spheres, whose radii are about 0.4 of each atom's shortest bond and so grow with it, are Cr 2.69, S −0.05 μB.", "This is the lowest state found from six collinear starts. On the structure relaxed from parallel spins, rougher runs with fewer k-points give the states these energies in meV per Cr, by the share of Cr–Cr pairs that are opposed: parallel, 0; 1/3 at 3.60 Å and 2/3 at 6.24 Å, +5.1; half at 3.60 Å and half at 6.24 Å, +18.0; 2/3 at 3.60 Å and 1/3 at 6.24 Å, +31. With each relaxed and with the full k-points, the best other state lies 3.7 meV per Cr higher. The gap depends on the order: in revPBE+D3 and on the same k-points, the other state, with opposed spins and no net moment, has a gap of 0.79 eV. The list leaves out further states, from +42 up.", "Band gap (revPBE+D3): none, as the valence and conduction bands overlap, by at least 0.21 eV. The density of states at the Fermi level, averaged over about 0.1 eV, is 0.02 per eV per atom. Its spin polarisation is 65%, in favour of the majority spin. It only just counts as a half-metal: the majority spin has a gap of 0.93 eV, with the Fermi level 0.12 eV above the gap's lower edge. But the average reaches an edge of that gap, so the polarisation isn't a half-metal's 100% in the other spin, and the crystal may only be near one."], "on_the_method": {"caveats": ["D3's coefficients for Cr aren't steady in this crystal. As its lengths go from 85% to 102%, their change moves D3's energy by 219 meV per atom, by the program s-dftd3. In our tests of HSE06+D3, crystals in which it moved by over 8 meV per atom typically came out 2% larger in volume than in r²SCAN+rVV10, and others 3% smaller. So this cell and its energy may be false.", "D3's coefficients change steeply with this crystal's size, which may have given it a false cell, energy, modulus or magnetic order."]}}, "run_times": {"this_calculation": ["revPBE+D3 single point, 9 runs: from 7 s (14 atoms, 5×5×5 k-mesh, light settings) to 31 s (28 atoms, 64 k-points, spin-polarised, light settings) on 4 vCPUs (Intel Xeon), summing to 2.4 min.", "revPBE+D3 single point, 2 runs (28 atoms, spin-polarised): 8 s (64 k-points, light settings) and 32 s (216 k-points) on 16 vCPUs.", "revPBE+D3 relaxation, 2 runs (spin-polarised, 6 steps): 7 s (14 atoms, 5×5×5 k-mesh) and 13 s (28 atoms, 36 k-points) on 16 vCPUs (AMD EPYC).", "revPBE+D3 single point with band energies, 2 runs (14 atoms, 432 k-points, spin-polarised): 6 s (bands at 47 k-points) and 10 s (bands at 109 k-points) on 16 vCPUs (AMD EPYC).", "revPBE+D3 single point with band energies, 3 runs (14 atoms, 432 k-points, spin-polarised): from 17 s (bands at 9 k-points) to 18 s (bands at 6 k-points) on 4 vCPUs (Intel Xeon), summing to 53 s.", "s-dftd3, D3 dispersion energies at several volumes (14 atoms): 1 s on 4 vCPUs (AMD EPYC).", "Together these used 33 vCPU-minutes."]}}